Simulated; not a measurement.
{"formula": "Rh2CuSn", "space_group": "Fm-3m", "property": "phonon-limited electrical resistivity", "method": {"name": "Harmonic phonons and their coupling to the electrons by linear response in r²SCAN, without spin–orbit coupling, and then the Boltzmann equation, whose result our own script scales to the converged plasma energy", "program": "dft", "known_error": "In our tests it gave 0.35 to 1.6 times the measured resistivities of 37 compounds, and typically 0.85 times."}, "notes": ["The mesh of phonons stands for a supercell 13 Å wide. The electrons' smearing of 0.4 eV, with which the phonons were calculated, can hide a weak charge-density wave. For the sums over the Fermi surface, the phonons and their coupling were interpolated onto a much denser mesh.", "The wire is a square one along an edge of the cubic cell, whose walls scatter every electron diffusely. Wires in other directions may differ: in our two tests on cubic metals, they gave up to 7% more in NiAl, and about twice as much in ReO₃.", "In our tests on 20 superconductors, λ in r²SCAN was typically 1.5 times the value inferred from experiment."], "caution": "Some of these results are doubtful; see the notes after them.", "structure": {"cell": {"a": 6.154}, "sites": [["Rh", "8c", 0.25, 0.25, 0.25], ["Cu", "4a", 0, 0, 0], ["Sn", "4b", 0.5, 0.5, 0.5]], "relaxed_in": "r²SCAN", "starting_structure": "a measured one from the Crystallography Open Database"}, "values": {"resistivity_300K_microohm_cm": 4.8, "resistivity_rise_300K_percent_per_K": 0.36, "resistivity_77K_microohm_cm": 0.81, "resistivity_of_8nm_wire_along_best_of_three_axes_300K_microohm_cm": 26, "current_weighted_mean_free_path_300K_nm": 34, "drude_lifetime_300K_fs": 40, "electronic_thermal_conductivity_by_wiedemann_franz_300K_W_per_m_K": 150, "plasma_energy_eV": 5.1, "root_mean_square_fermi_speed_1e6_m_per_s": 0.6, "states_of_both_spins_at_fermi_level_per_eV_per_atom": 0.4, "electron_phonon_coupling_lambda": 0.1, "transport_electron_phonon_coupling": 0.11, "phonon_energy_below_which_half_of_the_transport_coupling_lies_meV": 15, "phonon_energy_below_which_half_of_the_resistivity_at_77K_lies_meV": 14}, "ground_state": {"method": "r²SCAN", "program": "dft", "energy_above_hull_meV_per_atom": 0, "magnetic_order": "none"}, "notes_on_the_results": {"notes": ["In μΩ cm, the resistivity is 1207 times the transport coupling, λ_tr, over the square of the plasma energy in eV, times 0.97 for how fully 300 K excites the phonons, and times 0.97 for the rest: the current favours the states that scatter least, and the bands change within kT of the Fermi level. The rise with temperature and the value at 77 K are by Ziman's formula, which at 77 K lay 10 to 80% above the full Boltzmann equation in our tests.", "The mean free path isn't scaled to the converged plasma energy, and its convergence with the mesh for the Fermi surface wasn't checked. With an eighth of the points on the mesh for the Fermi surface, the resistivity comes out within 1%, and the wire's differs by 6%. The full mesh's density of states is within 3% of the converged one. The phonons' own mesh wasn't refined. The phonons were calculated directly at none of the wavevectors that would double the primitive cell, so an instability there could be missed."]}, "run_times": {"this_property": ["r²SCAN single point (4 atoms, 6×6×6 k-mesh): 6 s on 4 vCPUs (AMD EPYC).", "r²SCAN relaxation, 2 runs (4 atoms): 7 s (9×9×9 k-mesh, 2 steps) and 12 s (15×15×15 k-mesh, 4 steps) on 4 vCPUs (AMD EPYC).", "r²SCAN DFPT electron–phonon coupling with its ground state, Boltzmann resistivity and Eliashberg equations (4 atoms, 9×9×9 k-mesh, 3×3×3 q-mesh, 22×22×22 fine k- and q-mesh): 19 min on 16 vCPUs (AMD EPYC).", "Together these used 5.1 vCPU-hours."]}}